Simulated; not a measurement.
{"formula": "Gd2Ir3Al9", "space_group": "Cmcm", "property": "magnetic ground state among collinear orders", "method": {"name": "r²SCAN", "program": "dft", "known_error": "On compounds whose moments are Gd's in our tests, it told rightly whether a magnet has a net moment or is an antiferromagnet in 74 of 88, and gave a net moment to 14 of the 68 antiferromagnets. Its competing phases and elements may have used one too. Put on one zero, their energies agreed within 0.13 meV per atom in nine of ten, but about one magnetic run in fifty ended in another state."}, "notes": ["The moments are spins alone, and a site's is that within a sphere whose radius is about 0.4 of its atom's shortest bond.", "The values with spin–orbit coupling rest on a further run, with no atom moved and the spins started along c. All the others leave it out.", "r²SCAN can choose the wrong magnetic order in a metal."], "caution": "Some of these results are doubtful; see the notes after them.", "values": {"magnetic_order": "antiferromagnetic", "kind_of_order_is_decided_in_this_method": false, "net_moment_μB_per_formula_unit": 0.0, "site_moments_μB": {"Gd": [7.13, -7.13]}, "with_spin_orbit": {"sizes_of_spin_moments_μB": {"Gd": 7.1}}, "without_it_on_the_same_k_points": {"sizes_of_spin_moments_μB": {"Gd": 7.13}}, "list_of_orders": [{"order": "the ground state's order (spins opposed in none of the Gd–Gd pairs at 4.21 Å, all at 4.43 Å, none at 5.37 Å and all at 5.41 Å)", "energy_meV_per_magnetic_atom": -9.0}, {"order": "spins opposed in all of the Gd–Gd pairs at 4.21 Å, all at 4.43 Å, none at 5.37 Å and all at 5.41 Å", "energy_meV_per_magnetic_atom": -8.1}, {"order": "spins opposed in all of the Gd–Gd pairs at 4.21 Å, all at 4.43 Å, all at 5.37 Å and none at 5.41 Å", "energy_meV_per_magnetic_atom": -7.5}, {"order": "spins opposed in none of the Gd–Gd pairs at 4.21 Å, all at 4.43 Å, all at 5.37 Å and none at 5.41 Å", "energy_meV_per_magnetic_atom": -7.4}, {"order": "parallel spins", "energy_meV_per_magnetic_atom": 0}]}, "structure": {"cell": {"a": 13.003, "b": 7.588, "c": 9.464}, "sites": [["Gd", "8g", 0.1618, 0.167, 0.25], ["Ir", "4a", 0, 0, 0], ["Ir", "8e", 0.3283, 0, 0], ["Al", "4c", 0, 0.8699, 0.25], ["Al", "8f", 0, 0.3337, 0.0473], ["Al", "8g", 0.1042, 0.5565, 0.25], ["Al", "16h", 0.1668, 0.1685, 0.5734]], "relaxed_in": "r²SCAN", "starting_structure": "a calculated one from the Materials Project"}, "ground_state": {"method": "r²SCAN", "program": "dft", "energy_above_hull_meV_per_atom": 0}, "notes_on_the_results": {"notes": ["By their coarse meshes of k-points, the list's energies can be several meV off.", "The magnetic order is undecided, since the lowest states are too close to rank with confidence. One of them has a net moment of 7.2 μB per formula unit, and the values are for another. Spins are parallel out to 4.21 Å, and opposed in all of the Gd–Gd pairs at 4.43 Å and in none at 5.37 Å. The spins form (100) layers 2.3 to 4.2 Å apart, two up and two down.", "This is the lowest state found from 15 collinear starts. The list's distances and energies, per Gd, are from rougher runs with fewer k-points, on the structure relaxed from parallel spins. With the full k-points, and relaxed only where that promised a gain, this state lies 6.9 meV per Gd below parallel spins. Relaxing this order promised next to no gain, so its structure is the one to which the parallel start relaxed. The list leaves out further states, from −7.4 up."]}}